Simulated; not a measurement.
{"material": "amorphous Al₀.₈Nb₀.₂O₁.₇ on Si", "family": "amorphous insulators on silicon, germanium and other cubic channels", "design": {"channel": "Si", "host": "Al", "guest": "Nb", "share": 0.2, "nitrogen": 0}, "what": "one periodic stack of amorphous Al₀.₈Nb₀.₂O₁.₇ and Si(001), with two interfaces", "formula": "Al40Nb10O101Si88", "method": "A stack is periodic, with two abrupt interfaces on Si(001), and has no native oxide, interlayer, hydrogen or fixed charge. The insulator has just enough extra anions to take the electrons of the faces' cut bonds. The insulator was melted and quenched between the faces by the learned potential PET-MAD, with every mass set to 25 u, under restraints that keep the channel whole, its back bonds free of anions, the anions apart and the film unpolarised. Then r²SCAN relaxed it for up to about eight steps at one k-point, with the channel's inner planes held, and lined up the two sides by the potentials at their atoms. The insulator's edges are medians over 6 cells of the glass alone, which PET-MAD quenched and r²SCAN relaxed. They are from PBE0 with 1/ε∞ of exact exchange, in one snapshot of PET-MAD's zero-point and 300 K vibrations. The channel's edges are HSE06's at r²SCAN's lattice, with the valence edge raised as spin–orbit coupling raises r²SCAN's. The code is our DFT code, but for the channel's lattice and spin–orbit shift and the glass's ε∞, which are VASP's.", "check_against_measurements": {"summary": "This method failed its check, against internal photoemission from one group on 12 channels and photoemission from seven groups on silicon. Between channels, a change in the insulator's conduction edge over the channel's valence edge was 0.68 eV off (root mean square), where 0.5 was allowed and predicting no change gives 0.70. A change of insulator was 0.69 eV off for electrons, against 0.64, and 0.87 for holes, against 0.92. Without silica, both were about twice as far off as predicting no change. Against internal photoemission, the conduction edges of insulators other than silica lay 0.5 eV too low on silicon, on average, and 0.5 eV too high on germanium. Barriers for holes were 0.7 eV too high on average, and Al₂O₃'s and HfO₂'s on silicon 0.9 to 2.3 eV too high. Nine of the alloy channels weren't compared, SiGe among them. The channel's gap, which the barrier for electrons subtracts, is unchecked, as are the density, the permittivity and the bonds.", "properties": {}}, "caveats": ["The potential feels no long-range field, and it sets where the ions near the interface end up, and so the interface's dipole. Melting eight pairs again in r²SCAN moved their mean barriers by up to 0.7 eV, and the standard errors leave that out.", "A stack has a gap if r²SCAN gives it over 0.3 eV at its one k-point. The others are averaged in, and the mean is unsound if they are the majority.", "By our own rule, a cell is partly crystallised if its cations' strongest Bragg peak is over half a perfect crystal's. Glassy ones have 0.15 to 0.4 of it, and some lie between.", "The hybrid's gaps of these glasses can miss those of real films by about 2 eV either way. Silica's is 9.9 eV against a measured 8.9 (Afanas'ev and Stesmans, 2000)."], "why_null": "On silicon, melts by this potential put the conduction edges of Al₂O₃, AlN and ZrO₂ 0.9 to 1.7 eV below those from internal photoemission, so such melts' barriers are left null where the cations are mostly Al or mostly Zr.", "against_photoemission": "This very pair wasn't compared. In the check's Al₂O₃ on Si, the insulator's conduction edge over the channel's valence edge is 1.37 eV below the median of 4 series of measurements (whose values span 0.6 eV), and the barrier for holes is 1.87 eV above the median of 6 series of measurements (whose values span 1.0 eV). This design may miss by another amount.", "this_stack": {"electron_barrier_ev": null, "hole_barrier_ev": null, "r2scan_gap_at_one_k_point_ev": 0.038}, "mean_of_all_stacks": {"electron_barrier_ev": null, "hole_barrier_ev": null, "percent_with_a_gap": 10.0}, "partly_crystallised": false, "strongest_bragg_peak_of_the_cations": 0.254, "mean_atom_of_the_channel_faces": {"bonds_to_insulator_anions": 2.0, "bonds_to_insulator_cations": 0.0, "bonds_along_the_face": 0.0, "share_with_under_four_bonds": 0.0}, "largest_force_left_ev_angstrom": 0.083, "quench_ps": 13.8, "structure_from_learned_potential": {"lattice_angstrom": [[10.88, 0.0, 0.0], [0.0, 10.88, 0.0], [0.0, 0.0, 33.405]], "sites_fractional": [["Si", 0.9733, 0.9794, 0.4024], ["Si", 0.2719, 0.2809, 0.4094], ["Si", 0.0134, 0.5461, 0.4149], ["Si", 0.2297, 0.7445, 0.4068], ["Si", 0.5185, 0.0279, 0.411], ["Si", 0.7235, 0.2337, 0.4039], ["Si", 0.4829, 0.48, 0.4022], ["Si", 0.767, 0.7758, 0.4079], ["Si", 0.117, 0.3853, 0.3726], ["Si", 0.3725, 0.1294, 0.3692], ["Si", 0.1224, 0.877, 0.3643], ["Si", 0.3722, 0.6308, 0.3668], ["Si", 0.6203, 0.3715, 0.3622], ["Si", 0.8697, 0.1279, 0.3648], ["Si", 0.6206, 0.8814, 0.3685], ["Si", 0.8719, 0.6299, 0.3681], ["Si", 0.0026, 0.2552, 0.3278], ["Si", 0.2516, 0.0036, 0.3267], ["Si", 0.9975, 0.7487, 0.3252], ["Si", 0.2458, 0.5007, 0.3274], ["Si", 0.4952, 0.2453, 0.3244], ["Si", 0.7475, 0.9986, 0.3253], ["Si", 0.5008, 0.7526, 0.3268], ["Si", 0.7516, 0.5012, 0.3263], ["Si", 0.125, 0.125, 0.285], ["Si", 0.375, 0.375, 0.285], ["Si", 0.125, 0.625, 0.285], ["Si", 0.375, 0.875, 0.285], ["Si", 0.625, 0.125, 0.285], ["Si", 0.875, 0.375, 0.285], ["Si", 0.625, 0.625, 0.285], ["Si", 0.875, 0.875, 0.285], ["Si", 0.0, 0.0, 0.2443], ["Si", 0.25, 0.25, 0.2443], ["Si", 0.0, 0.5, 0.2443], ["Si", 0.25, 0.75, 0.2443], ["Si", 0.5, 0.0, 0.2443], ["Si", 0.75, 0.25, 0.2443], ["Si", 0.5, 0.5, 0.2443], ["Si", 0.75, 0.75, 0.2443], ["Si", 0.125, 0.375, 0.2036], ["Si", 0.375, 0.125, 0.2036], ["Si", 0.125, 0.875, 0.2036], ["Si", 0.375, 0.625, 0.2036], ["Si", 0.625, 0.375, 0.2036], ["Si", 0.875, 0.125, 0.2036], ["Si", 0.625, 0.875, 0.2036], ["Si", 0.875, 0.625, 0.2036], ["Si", 0.0, 0.25, 0.1628], ["Si", 0.25, 0.0, 0.1628], ["Si", 0.0, 0.75, 0.1628], ["Si", 0.25, 0.5, 0.1628], ["Si", 0.5, 0.25, 0.1628], ["Si", 0.75, 0.0, 0.1628], ["Si", 0.5, 0.75, 0.1628], ["Si", 0.75, 0.5, 0.1628], ["Si", 0.125, 0.125, 0.1221], ["Si", 0.375, 0.375, 0.1221], ["Si", 0.125, 0.625, 0.1221], ["Si", 0.375, 0.875, 0.1221], ["Si", 0.625, 0.125, 0.1221], ["Si", 0.875, 0.375, 0.1221], ["Si", 0.625, 0.625, 0.1221], ["Si", 0.875, 0.875, 0.1221], ["Si", 0.9986, 0.0021, 0.0805], ["Si", 0.251, 0.2501, 0.0815], ["Si", 0.0005, 0.5, 0.0821], ["Si", 0.249, 0.7547, 0.0818], ["Si", 0.505, 0.9939, 0.0812], ["Si", 0.7483, 0.2558, 0.0811], ["Si", 0.501, 0.5001, 0.081], ["Si", 0.7505, 0.7518, 0.0796], ["Si", 0.1316, 0.381, 0.0416], ["Si", 0.3769, 0.1213, 0.0433], ["Si", 0.1264, 0.8809, 0.0396], ["Si", 0.3812, 0.6333, 0.0426], ["Si", 0.6245, 0.3811, 0.0383], ["Si", 0.8821, 0.1383, 0.0409], ["Si", 0.6317, 0.8762, 0.0359], ["Si", 0.876, 0.6232, 0.0406], ["Si", 0.9883, 0.2854, 0.9995], ["Si", 0.2737, 0.9859, 0.9993], ["Si", 0.0285, 0.7244, 0.0033], ["Si", 0.2401, 0.5287, 0.0036], ["Si", 0.5151, 0.2277, 0.0032], ["Si", 0.7357, 0.0403, 0.0014], ["Si", 0.4774, 0.7693, 0.9968], ["Si", 0.7704, 0.4859, 0.9968], ["O", 0.041, 0.0125, 0.7824], ["O", 0.5337, 0.3822, 0.9084], ["O", 0.2696, 0.0322, 0.8621], ["O", 0.3804, 0.3817, 0.4184], ["Al", 0.7334, 0.5279, 0.5451], ["Al", 0.341, 0.0507, 0.9123], ["Al", 0.1506, 0.2691, 0.4956], ["O", 0.2303, 0.8825, 0.6188], ["O", 0.708, 0.9604, 0.6645], ["O", 0.7361, 0.5323, 0.9527], ["O", 0.9677, 0.9421, 0.6624], ["Al", 0.8378, 0.9395, 0.697], ["O", 0.6672, 0.0991, 0.7842], ["Al", 0.8637, 0.3429, 0.8471], ["O", 0.9997, 0.7838, 0.5858], ["O", 0.9578, 0.5471, 0.4594], ["O", 0.3257, 0.2124, 0.8995], ["O", 0.7252, 0.4265, 0.8628], ["Nb", 0.0596, 0.9217, 0.6177], ["O", 0.943, 0.4247, 0.8852], ["O", 0.655, 0.1894, 0.6849], ["O", 0.9043, 0.8923, 0.8798], ["Al", 0.9477, 0.3991, 0.7605], ["O", 0.3461, 0.876, 0.5291], ["Nb", 0.3622, 0.9216, 0.5814], ["O", 0.8484, 0.145, 0.5047], ["O", 0.8173, 0.0056, 0.9611], ["Al", 0.4549, 0.6417, 0.5315], ["O", 0.8737, 0.6887, 0.8103], ["O", 0.7925, 0.334, 0.7444], ["O", 0.4599, 0.7017, 0.5838], ["O", 0.721, 0.7317, 0.4514], ["O", 0.2018, 0.6038, 0.601], ["O", 0.4866, 0.727, 0.9501], ["O", 0.8131, 0.4143, 0.5193], ["Al", 0.3871, 0.2985, 0.6211], ["O", 0.3191, 0.0783, 0.5729], ["O", 0.5613, 0.5314, 0.4387], ["O", 0.9557, 0.5385, 0.7307], ["O", 0.4369, 0.0367, 0.6882], ["O", 0.2149, 0.3155, 0.5417], ["O", 0.9207, 0.4462, 0.8101], ["Al", 0.7336, 0.5569, 0.9019], ["Al", 0.5176, 0.6128, 0.6878], ["Al", 0.2108, 0.191, 0.8603], ["O", 0.5385, 0.2418, 0.7461], ["O", 0.4687, 0.977, 0.4533], ["Al", 0.7247, 0.4645, 0.7201], ["O", 0.1661, 0.1453, 0.6872], ["Al", 0.9406, 0.5716, 0.8466], ["Al", 0.1844, 0.1752, 0.5705], ["O", 0.7021, 0.5129, 0.5944], ["O", 0.568, 0.4576, 0.7024], ["Al", 0.1661, 0.6879, 0.8081], ["O", 0.1145, 0.1213, 0.5211], ["O", 0.2329, 0.3202, 0.8255], ["O", 0.3222, 0.5624, 0.5279], ["Al", 0.5958, 0.7696, 0.6102], ["Al", 0.2243, 0.476, 0.8502], ["Al", 0.8972, 0.6856, 0.7558], ["O", 0.0654, 0.7319, 0.7688], ["Al", 0.604, 0.6696, 0.7707], ["Al", 0.3479, 0.9212, 0.8331], ["O", 0.2485, 0.0287, 0.9539], ["O", 0.4717, 0.0142, 0.8121], ["O", 0.267, 0.8172, 0.4469], ["O", 0.3052, 0.1641, 0.7623], ["Al", 0.8575, 0.779, 0.5544], ["O", 0.3168, 0.4847, 0.9643], ["O", 0.132, 0.6243, 0.9891], ["Al", 0.7009, 0.1914, 0.7367], ["Al", 0.6041, 0.645, 0.4702], ["O", 0.8456, 0.6578, 0.8817], ["O", 0.2279, 0.2346, 0.453], ["O", 0.1319, 0.6372, 0.4181], ["O", 0.4274, 0.2695, 0.9666], ["O", 0.3866, 0.6231, 0.6618], ["Al", 0.388, 0.8608, 0.4764], ["O", 0.272, 0.5696, 0.8025], ["O", 0.0104, 0.3411, 0.4911], ["O", 0.8648, 0.2027, 0.8207], ["O", 0.6252, 0.131, 0.4208], ["O", 0.8704, 0.8159, 0.7264], ["O", 0.102, 0.5989, 0.8475], ["O", 0.481, 0.7358, 0.4881], ["Nb", 0.5762, 0.073, 0.655], ["Al", 0.5162, 0.1671, 0.7939], ["Al", 0.0448, 0.6187, 0.5924], ["O", 0.8012, 0.4755, 0.6746], ["Nb", 0.3664, 0.3736, 0.9236], ["O", 0.7885, 0.3025, 0.4405], ["O", 0.0813, 0.3173, 0.7553], ["Al", 0.9577, 0.5035, 0.5099], ["O", 0.6362, 0.676, 0.6542], ["Nb", 0.2864, 0.0692, 0.7155], ["O", 0.4088, 0.7931, 0.8588], ["O", 0.8735, 0.3788, 0.9923], ["Nb", 0.8805, 0.0656, 0.7882], ["O", 0.9381, 0.5991, 0.633], ["O", 0.0645, 0.0689, 0.5925], ["O", 0.5175, 0.2937, 0.827], ["O", 0.0478, 0.2666, 0.9562], ["O", 0.0195, 0.0304, 0.4473], ["Al", 0.0528, 0.3267, 0.9081], ["O", 0.6554, 0.8521, 0.8552], ["O", 0.0789, 0.4033, 0.6683], ["O", 0.2165, 0.9222, 0.7272], ["O", 0.5062, 0.1883, 0.6187], ["O", 0.8628, 0.6306, 0.5356], ["Al", 0.3575, 0.5953, 0.6133], ["O", 0.7327, 0.6025, 0.7478], ["Al", 0.9641, 0.504, 0.6775], ["O", 0.8087, 0.9295, 0.8097], ["O", 0.3549, 0.3098, 0.6755], ["O", 0.3488, 0.4066, 0.7508], ["O", 0.5155, 0.9195, 0.6118], ["Al", 0.8533, 0.2981, 0.4865], ["O", 0.0612, 0.2058, 0.8745], ["Nb", 0.5321, 0.7961, 0.898], ["O", 0.8321, 0.0776, 0.7309], ["O", 0.064, 0.5157, 0.551], ["O", 0.4742, 0.9575, 0.9117], ["Al", 0.7648, 0.5773, 0.6352], ["O", 0.8732, 0.8785, 0.4182], ["O", 0.3714, 0.44, 0.5968], ["Al", 0.2282, 0.3104, 0.773], ["O", 0.1911, 0.4103, 0.8997], ["O", 0.9704, 0.7774, 0.9615], ["Al", 0.4559, 0.3458, 0.7157], ["Al", 0.814, 0.7963, 0.8463], ["O", 0.2283, 0.2494, 0.616], ["O", 0.731, 0.7875, 0.5846], ["O", 0.3769, 0.4842, 0.8699], ["Al", 0.6287, 0.9397, 0.8078], ["O", 0.5923, 0.6145, 0.8826], ["O", 0.7027, 0.7982, 0.9305], ["Nb", 0.8537, 0.8633, 0.9311], ["Nb", 0.5449, 0.4445, 0.8538], ["Al", 0.1846, 0.2919, 0.6647], ["O", 0.9114, 0.8965, 0.523], ["O", 0.2314, 0.8407, 0.8061], ["Al", 0.3981, 0.5464, 0.7723], ["O", 0.6247, 0.1335, 0.9877], ["O", 0.5343, 0.55, 0.8027], ["O", 0.6083, 0.8226, 0.7752], ["O", 0.3753, 0.8772, 0.9969], ["Nb", 0.9732, 0.0366, 0.5005], ["Al", 0.231, 0.4748, 0.5584], ["O", 0.6047, 0.58, 0.5197], ["O", 0.4718, 0.6475, 0.738], ["Al", 0.1229, 0.8823, 0.7677]]}, "structure_after_r2scan": {"lattice_angstrom": [[10.88, 0.0, 0.0], [0.0, 10.88, 0.0], [0.0, 0.0, 33.405]], "sites_fractional": [["Si", 0.9733, 0.9739, 0.4022], ["Si", 0.2732, 0.2742, 0.4081], ["Si", 0.016, 0.5373, 0.4122], ["Si", 0.231, 0.7373, 0.4066], ["Si", 0.5195, 0.0194, 0.4104], ["Si", 0.7241, 0.225, 0.4039], ["Si", 0.483, 0.4737, 0.4019], ["Si", 0.7683, 0.7693, 0.4065], ["Si", 0.1182, 0.3792, 0.3716], ["Si", 0.3742, 0.1236, 0.3689], ["Si", 0.125, 0.874, 0.3649], ["Si", 0.3745, 0.6269, 0.3668], ["Si", 0.6225, 0.367, 0.3627], ["Si", 0.8709, 0.1235, 0.3647], ["Si", 0.6215, 0.876, 0.3679], ["Si", 0.8732, 0.6247, 0.367], ["Si", 0.0013, 0.2526, 0.3273], ["Si", 0.251, 0.0017, 0.3263], ["Si", 0.9977, 0.7481, 0.3253], ["Si", 0.246, 0.4991, 0.3273], ["Si", 0.4951, 0.2436, 0.3246], ["Si", 0.7468, 0.9965, 0.3252], ["Si", 0.4996, 0.7502, 0.3263], ["Si", 0.75, 0.4986, 0.3259], ["Si", 0.125, 0.125, 0.285], ["Si", 0.375, 0.375, 0.285], ["Si", 0.125, 0.625, 0.285], ["Si", 0.375, 0.875, 0.285], ["Si", 0.625, 0.125, 0.285], ["Si", 0.875, 0.375, 0.285], ["Si", 0.625, 0.625, 0.285], ["Si", 0.875, 0.875, 0.285], ["Si", 0.0, 0.0, 0.2443], ["Si", 0.25, 0.25, 0.2443], ["Si", 0.0, 0.5, 0.2443], ["Si", 0.25, 0.75, 0.2443], ["Si", 0.5, 0.0, 0.2443], ["Si", 0.75, 0.25, 0.2443], ["Si", 0.5, 0.5, 0.2443], ["Si", 0.75, 0.75, 0.2443], ["Si", 0.125, 0.375, 0.2036], ["Si", 0.375, 0.125, 0.2036], ["Si", 0.125, 0.875, 0.2036], ["Si", 0.375, 0.625, 0.2036], ["Si", 0.625, 0.375, 0.2036], ["Si", 0.875, 0.125, 0.2036], ["Si", 0.625, 0.875, 0.2036], ["Si", 0.875, 0.625, 0.2036], ["Si", 0.0, 0.25, 0.1628], ["Si", 0.25, 0.0, 0.1628], ["Si", 0.0, 0.75, 0.1628], ["Si", 0.25, 0.5, 0.1628], ["Si", 0.5, 0.25, 0.1628], ["Si", 0.75, 0.0, 0.1628], ["Si", 0.5, 0.75, 0.1628], ["Si", 0.75, 0.5, 0.1628], ["Si", 0.125, 0.125, 0.1221], ["Si", 0.375, 0.375, 0.1221], ["Si", 0.125, 0.625, 0.1221], ["Si", 0.375, 0.875, 0.1221], ["Si", 0.625, 0.125, 0.1221], ["Si", 0.875, 0.375, 0.1221], ["Si", 0.625, 0.625, 0.1221], ["Si", 0.875, 0.875, 0.1221], ["Si", 0.9986, 0.001, 0.0806], ["Si", 0.2506, 0.2495, 0.0817], ["Si", 0.0012, 0.4985, 0.0821], ["Si", 0.2499, 0.7534, 0.0819], ["Si", 0.5053, 0.9925, 0.0815], ["Si", 0.7488, 0.254, 0.0814], ["Si", 0.5012, 0.4991, 0.0813], ["Si", 0.751, 0.7507, 0.0798], ["Si", 0.1301, 0.3775, 0.0409], ["Si", 0.374, 0.1172, 0.0442], ["Si", 0.1258, 0.8787, 0.0398], ["Si", 0.3791, 0.6285, 0.0425], ["Si", 0.6236, 0.3782, 0.039], ["Si", 0.879, 0.1338, 0.0407], ["Si", 0.631, 0.8738, 0.0357], ["Si", 0.8747, 0.6202, 0.0407], ["Si", 0.9854, 0.2791, 0.0003], ["Si", 0.2747, 0.9807, 0.9999], ["Si", 0.0269, 0.7222, 0.0044], ["Si", 0.236, 0.5271, 0.0033], ["Si", 0.5123, 0.2246, 0.0054], ["Si", 0.7304, 0.0397, 0.0009], ["Si", 0.4772, 0.7648, 0.9983], ["Si", 0.7709, 0.4797, 0.9982], ["O", 0.0431, 0.9909, 0.7847], ["O", 0.5315, 0.3736, 0.9111], ["O", 0.2755, 0.0162, 0.8632], ["O", 0.3775, 0.3783, 0.4176], ["Al", 0.7421, 0.5135, 0.5442], ["Al", 0.3472, 0.0389, 0.9132], ["Al", 0.1551, 0.2505, 0.4946], ["O", 0.2359, 0.8587, 0.6157], ["O", 0.7132, 0.9315, 0.6675], ["O", 0.7309, 0.5255, 0.9544], ["O", 0.971, 0.9236, 0.6626], ["Al", 0.8464, 0.9169, 0.6983], ["O", 0.6742, 0.0763, 0.7862], ["Al", 0.8577, 0.3247, 0.8482], ["O", 0.0139, 0.757, 0.5868], ["O", 0.9602, 0.5316, 0.4566], ["O", 0.3345, 0.1991, 0.8997], ["O", 0.7239, 0.4088, 0.8658], ["Nb", 0.0648, 0.9096, 0.6177], ["O", 0.9461, 0.4021, 0.8846], ["O", 0.654, 0.1597, 0.688], ["O", 0.9045, 0.8754, 0.8803], ["Al", 0.9469, 0.3768, 0.7621], ["O", 0.3534, 0.8572, 0.5292], ["Nb", 0.3708, 0.9004, 0.5817], ["O", 0.8575, 0.1308, 0.5069], ["O", 0.8065, 0.01, 0.9587], ["Al", 0.4643, 0.6238, 0.531], ["O", 0.8759, 0.6684, 0.811], ["O", 0.7947, 0.3117, 0.7446], ["O", 0.4707, 0.6785, 0.5831], ["O", 0.7231, 0.7218, 0.4497], ["O", 0.2153, 0.5523, 0.6006], ["O", 0.4913, 0.7172, 0.9517], ["O", 0.8191, 0.4001, 0.5178], ["Al", 0.4104, 0.2737, 0.623], ["O", 0.3295, 0.0587, 0.5731], ["O", 0.5624, 0.5188, 0.4391], ["O", 0.9607, 0.5153, 0.7321], ["O", 0.4411, 0.0054, 0.6905], ["O", 0.2194, 0.3005, 0.5408], ["O", 0.9133, 0.4269, 0.8107], ["Al", 0.7324, 0.5434, 0.9037], ["Al", 0.5206, 0.588, 0.6871], ["Al", 0.2165, 0.174, 0.8619], ["O", 0.5431, 0.2199, 0.7498], ["O", 0.471, 0.9627, 0.4522], ["Al", 0.7284, 0.4424, 0.7199], ["O", 0.1727, 0.1171, 0.6819], ["Al", 0.9413, 0.5497, 0.8475], ["Al", 0.1979, 0.1582, 0.5705], ["O", 0.7255, 0.4899, 0.5936], ["O", 0.5714, 0.4319, 0.7026], ["Al", 0.1709, 0.6679, 0.8091], ["O", 0.1243, 0.1039, 0.5205], ["O", 0.236, 0.2994, 0.8256], ["O", 0.3361, 0.5373, 0.5289], ["Al", 0.6046, 0.7451, 0.6109], ["Al", 0.2242, 0.4542, 0.8503], ["Al", 0.9026, 0.6631, 0.757], ["O", 0.0699, 0.71, 0.77], ["Al", 0.6067, 0.6467, 0.7708], ["Al", 0.3511, 0.9031, 0.8347], ["O", 0.2516, 0.0256, 0.9544], ["O", 0.4766, 0.995, 0.8134], ["O", 0.2699, 0.8033, 0.4477], ["O", 0.2976, 0.1415, 0.7596], ["Al", 0.8709, 0.7592, 0.5563], ["O", 0.309, 0.4828, 0.9627], ["O", 0.1298, 0.624, 0.9882], ["Al", 0.7048, 0.1679, 0.7384], ["Al", 0.6113, 0.6319, 0.4697], ["O", 0.8465, 0.6358, 0.8817], ["O", 0.2309, 0.2227, 0.4513], ["O", 0.1323, 0.6303, 0.4171], ["O", 0.4196, 0.267, 0.9694], ["O", 0.3928, 0.6139, 0.6602], ["Al", 0.3935, 0.8455, 0.4763], ["O", 0.2746, 0.549, 0.8022], ["O", 0.017, 0.3267, 0.4907], ["O", 0.8637, 0.1826, 0.823], ["O", 0.6239, 0.124, 0.4207], ["O", 0.8779, 0.7925, 0.7274], ["O", 0.1032, 0.576, 0.8472], ["O", 0.4861, 0.7194, 0.4877], ["Nb", 0.5803, 0.04, 0.6574], ["Al", 0.528, 0.1481, 0.7981], ["Al", 0.0591, 0.597, 0.594], ["O", 0.8101, 0.4521, 0.6752], ["Nb", 0.3623, 0.3629, 0.9256], ["O", 0.7924, 0.2868, 0.4412], ["O", 0.0789, 0.2929, 0.7579], ["Al", 0.9591, 0.4919, 0.5071], ["O", 0.6444, 0.6472, 0.6541], ["Nb", 0.286, 0.044, 0.714], ["O", 0.4102, 0.776, 0.8608], ["O", 0.8741, 0.3744, 0.9904], ["Nb", 0.8834, 0.0446, 0.7905], ["O", 0.9533, 0.5728, 0.6346], ["O", 0.0777, 0.0594, 0.5936], ["O", 0.5243, 0.2755, 0.8302], ["O", 0.044, 0.2495, 0.9573], ["O", 0.0192, 0.0228, 0.4476], ["Al", 0.0526, 0.3034, 0.9089], ["O", 0.6579, 0.833, 0.8555], ["O", 0.0887, 0.3755, 0.6707], ["O", 0.2124, 0.9001, 0.7271], ["O", 0.5196, 0.1535, 0.62], ["O", 0.8661, 0.6185, 0.532], ["Al", 0.3753, 0.563, 0.6127], ["O", 0.736, 0.5797, 0.7478], ["Al", 0.9739, 0.4773, 0.6791], ["O", 0.8123, 0.9058, 0.81], ["O", 0.3655, 0.2763, 0.6775], ["O", 0.3509, 0.3831, 0.7513], ["O", 0.5241, 0.8927, 0.6139], ["Al", 0.8608, 0.2813, 0.4865], ["O", 0.0673, 0.1804, 0.8764], ["Nb", 0.5349, 0.783, 0.8997], ["O", 0.8374, 0.0545, 0.7332], ["O", 0.0668, 0.5093, 0.5478], ["O", 0.4797, 0.9451, 0.912], ["Al", 0.7779, 0.5549, 0.6355], ["O", 0.8731, 0.8727, 0.4172], ["O", 0.4303, 0.4166, 0.6039], ["Al", 0.2285, 0.2874, 0.773], ["O", 0.1902, 0.388, 0.8994], ["O", 0.9665, 0.7794, 0.9633], ["Al", 0.4617, 0.319, 0.7178], ["Al", 0.8165, 0.7744, 0.8481], ["O", 0.2485, 0.2403, 0.6143], ["O", 0.7436, 0.763, 0.587], ["O", 0.375, 0.4686, 0.8701], ["Al", 0.6319, 0.9163, 0.8084], ["O", 0.5927, 0.5994, 0.883], ["O", 0.7068, 0.7871, 0.9302], ["Nb", 0.8523, 0.8643, 0.9322], ["Nb", 0.5441, 0.4299, 0.8564], ["Al", 0.1978, 0.2684, 0.6632], ["O", 0.9204, 0.8827, 0.5261], ["O", 0.2346, 0.8219, 0.8072], ["Al", 0.4008, 0.5238, 0.7723], ["O", 0.6188, 0.132, 0.987], ["O", 0.5357, 0.529, 0.8032], ["O", 0.6091, 0.7998, 0.7758], ["O", 0.3749, 0.8717, 0.9947], ["Nb", 0.9802, 0.0206, 0.5016], ["Al", 0.2247, 0.4601, 0.5535], ["O", 0.6132, 0.5652, 0.5191], ["O", 0.4762, 0.6222, 0.7375], ["Al", 0.1247, 0.8613, 0.769]]}, "definitions": "The barrier for holes is the channel's valence edge less the insulator's, and that for electrons is the insulator's conduction edge less the channel's. By our own rule, the glass's valence edge passes over one filled level for every 20 anions, which in oxides usually puts it 0.2 to 0.7 eV under the highest, and with nitrogen can put it further. Its conduction edge passes over up to as many empty levels that are spread over fewer than ten atoms.", "run_times": ["r²SCAN and HSE06 on the channel's crystal in our DFT code (8 atoms): 26 s on 16 vCPUs (Intel Xeon).", "melt, quench and vibrations of the glass with PET-MAD, 6 runs (119 atoms): 934 to 1,156 s each on 4 vCPUs (Intel Xeon).", "r²SCAN relaxation of the glass in our DFT code, 6 runs (119 atoms): 106 to 622 s each on 16 vCPUs (AMD EPYC, Intel Xeon).", "levels of the glass in our DFT code, once with HSE06 and twice with dielectric-dependent PBE0, 6 runs (119 atoms): 239 to 442 s each on 16 vCPUs (AMD EPYC, Intel Xeon).", "melt and quench of the insulator on the channel with PET-MAD, 10 runs (239 atoms): 558 to 2,643 s each on 16 vCPUs (AMD EPYC, Intel Xeon).", "r²SCAN relaxation of the stack in our DFT code, 10 runs (239 atoms): 148 to 268 s each on 16 vCPUs (Intel Xeon)."]}